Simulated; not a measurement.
{"formula": "MgRh2Al", "space_group": "Fm-3m", "property": "plasma frequency and Fermi velocity", "method": {"name": "r²SCAN", "program": "The DFT code and BoltzTraP2 26.3.1", "known_error": "In our tests on 28 metals, its plasma frequencies missed the measured ones by 13% in the median and were mostly too high, most of all in the magnets Fe and FeSn, at 1.7 and 2.6 times the measured."}, "notes": ["BoltzTraP2 interpolated the bands from 120 irreducible k-points. The sums over the Fermi surface are at 300 K, without spin–orbit coupling. The plasma frequency is Drude's, unscreened. All electrons are taken to have one mean free path λ, which isn't calculated. Correlations that make electrons heavier are left out."], "values": {"plasma_frequency_eV": 6.3, "rms_fermi_velocity_1e5_m_per_s": 8.82, "resistivity_times_mean_free_path_1e-16_ohm_m2": 11.1}, "structure": {"cell": {"a": 6.041}, "sites": [["Mg", "4a", 0, 0, 0], ["Rh", "8c", 0.25, 0.25, 0.25], ["Al", "4b", 0.5, 0.5, 0.5]], "relaxed_in": "r²SCAN", "starting_structure": "a calculated one from the Open Quantum Materials Database"}, "ground_state": {"method": "r²SCAN", "program": "dft", "energy_above_hull_meV_per_atom": 0, "magnetic_order": "none"}, "notes_on_the_results": {"notes": ["On their own k-mesh, these sums have 0.27 states per eV and atom at the Fermi level."]}, "run_times": {"this_property": ["r²SCAN single point with band energies, 3 runs (4 atoms, 9×9×9 k-mesh): from 3 s (bands at 56 k-points) to 6 s (bands at 320 k-points) on 4 vCPUs (AMD EPYC), summing to 13 s.", "BoltzTraP2, band interpolation and Boltzmann transport, 2 runs (4 atoms, 4 bands): 9 s (56 irreducible k-points) and 9 s (120 irreducible k-points) on 4 vCPUs (Intel Xeon).", "Together these used 2.1 vCPU-minutes."]}}